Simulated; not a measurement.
{"formula": "Ti5AuGa4", "space_group": "P4/mmm", "property": "electric field gradients and quadrupole couplings", "method": {"name": "r²SCAN", "program": "dft", "known_error": "These runs use the DFT code's usual PAW data, as the ground state did."}, "notes": ["The gradients are for atoms at rest. Vzz is the tensor's principal value of largest size. A coupling is the size of eQVzz/h, for the isotope's tabulated quadrupole moment Q (Stone, IAEA, INDC(NDS)-0833, 2021). A site's number counts its element's sites in the structure's order.", "Spin–orbit coupling is left out, which can move the gradients at and beside Au. In our tests it moved some heavy elements' by next to nothing, and Bi's in Bi₂Se₃ by over half.", "The gradients are those of the magnetic state, whose order, uneven filling of the orbitals or slight distortion can give a site a gradient or an asymmetry that the structure's symmetry forbids. Where it makes a site's atoms differ, the largest is given. An NQR line leaves out the hyperfine field of that order, which would split it.", "The remaining notes are on the crystal's structure and ground state.", "r²SCAN can give a metal moments that are too large, or that the real one lacks, and can choose the wrong order."], "caution": "The crystal's structure or ground state is in some doubt; see the notes after the results.", "structure": {"cell": {"a": 2.82, "c": 19.763}, "sites": [["Ti", "1a", 0, 0, 0], ["Ti", "2g", 0, 0, 0.1991], ["Ti", "2g", 0, 0, 0.3957], ["Au", "1d", 0.5, 0.5, 0.5], ["Ga", "2h", 0.5, 0.5, 0.0995], ["Ga", "2h", 0.5, 0.5, 0.2979]], "relaxed_in": "r²SCAN", "starting_structure": "a calculated one from the Alexandria database"}, "values": {"sites": {"Ti1": {"Vzz_1e21_V_per_m2": 3.03, "asymmetry": 0.01, "isotope": "49Ti", "quadrupole_coupling_size_MHz": 18.1, "highest_NQR_line_MHz": 3.88}, "Ti2": {"Vzz_1e21_V_per_m2": 2.99, "asymmetry": 0.03, "isotope": "49Ti", "quadrupole_coupling_size_MHz": 17.9, "highest_NQR_line_MHz": 3.83}, "Ti3": {"Vzz_1e21_V_per_m2": 2.19, "asymmetry": 0.02, "isotope": "49Ti", "quadrupole_coupling_size_MHz": 13.1, "highest_NQR_line_MHz": 2.81}, "Au": {"Vzz_1e21_V_per_m2": -18.1, "asymmetry": 0.04, "Vzz_axis": "along c", "isotope": "197Au", "quadrupole_coupling_size_MHz": 240, "highest_NQR_line_MHz": 120}, "Ga1": {"Vzz_1e21_V_per_m2": -8.98, "asymmetry": 0.01, "isotope": "69Ga", "quadrupole_coupling_size_MHz": 37.1, "highest_NQR_line_MHz": 18.6}, "Ga2": {"Vzz_1e21_V_per_m2": -8.7, "asymmetry": 0.0, "isotope": "69Ga", "quadrupole_coupling_size_MHz": 36.0, "highest_NQR_line_MHz": 18.0}}}, "ground_state": {"method": "r²SCAN", "program": "dft", "energy_above_hull_meV_per_atom": 12, "magnetic_order": "antiferromagnetic"}, "notes_on_the_results": {"notes": ["By Löwdin's projections in the DFT code, Au's d orbitals hold 9.57 electrons, and dxy + dx²−y² − (dxz + dyz)/2 − dz² is +0.03, with z along the axis of Vzz. These counts move charge from anions to cations, so they compare only between sites with like neighbours, and to about 0.03 electron. A positive imbalance makes Vzz more positive, but uneven p orbitals, which aren't counted, often outweigh it.", "The gradient at Au is less sure than the known error says. Those of linear gold(I) were 11 to 38% too small, and those of square-planar gold(III) up to 1.9 mm/s off, most of all where the measured one is near zero.", "At Ti1, Ti2, Ti3, Ga1 and Ga2, a coarser mesh of k-points may change the gradient by up to a quarter, or by 0.04 × 10²¹ V/m² where it is small.", "The remaining notes are on the crystal's structure and ground state.", "In its magnetic order, a distortion shifts atoms by up to 0.01 Å, which is averaged out in the structure that is given."]}, "run_times": {"this_property": ["r²SCAN single point with electric field gradients (40 atoms, 160 k-points, spin-polarised): 12 min on 16 vCPUs (Intel Xeon).", "r²SCAN single point with electric field gradients on a coarser k-mesh as a check (40 atoms, 108 k-points, spin-polarised): 2.9 min on 16 vCPUs (Intel Xeon).", "r²SCAN single point (40 atoms, 200 k-points, spin-polarised): 6.9 min on 16 vCPUs (AMD EPYC).", "Together these used 5.8 vCPU-hours."]}}